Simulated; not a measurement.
{"formula": "Ti2Co2IrPtAl2", "space_group": "P-4m2", "property": "magnetic moments under pressure", "method": {"name": "r²SCAN, from cells of slightly less and more volume with the shape and atoms relaxed, at 0 K", "program": "dft", "known_error": "In our tests of r²SCAN on three strongly magnetic metals, the net moment's fall with pressure was within 12% of the measured one in two of them, but three times too small in YFe₂, and in 29 crystals whose d ln m/d ln V was 1 or more, another meta-GGA found no magnetic order in half, and typically differed by a factor of two in the rest."}, "notes": ["The values leave out spin–orbit coupling.", "The remaining notes are on the crystal's structure and ground state.", "r²SCAN can give a metal moments that are too large, or that the real one lacks, and can choose the wrong order."], "caution": "The crystal's structure or ground state is in some doubt; see the notes after the results.", "structure": {"cell": {"a": 4.264, "c": 6.033}, "sites": [["Ti", "2g", 0, 0.5, 0.2445], ["Co", "1a", 0, 0, 0], ["Co", "1c", 0.5, 0.5, 0.5], ["Ir", "1b", 0.5, 0.5, 0], ["Pt", "1d", 0, 0, 0.5], ["Al", "2g", 0, 0.5, 0.7515]], "relaxed_in": "r²SCAN", "starting_structure": "a calculated one from the Open Quantum Materials Database"}, "values": {"log_moment_slope_with_log_volume": 0.75, "hydrostatic_bulk_modulus_GPa": 199}, "ground_state": {"method": "r²SCAN", "program": "dft", "energy_above_hull_meV_per_atom": 0, "magnetic_order": "ferrimagnetic", "kind_of_order_is_decided_in_this_method": false}, "notes_on_the_results": {"notes": ["With 2% less and more volume (steps of 0.02 in ln V), and the shape and atoms relaxed, in the same magnetic order, the pressure changes by +4.15 and −3.80 GPa, which is a bulk modulus of 199 GPa. Each 1% of volume changes a by 0.33% and c by 0.34%.", "The integral of the spin density's size, which is 0.49 μB per atom, changes by −1.51% when squeezed and by +1.51% when stretched, so d ln m/d ln V is 0.75. The net moment changes by −0.005 and +0.005 μB per formula unit.", "The remaining notes are on the crystal's structure and ground state.", "The magnetic order is undecided, since the lowest states are too close to rank with confidence."]}, "run_times": {"this_property": ["r²SCAN relaxation in a fixed cell, 5 runs (8 atoms, 768 k-points, spin-polarised): from 16 s (1 step) to 20 s (2 steps) on 16 vCPUs (AMD EPYC), summing to 90 s."]}}